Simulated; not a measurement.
{"formula": "WFe14Si", "space_group": "Cmmm", "property": "orbital make-up of the electronic states", "method": {"name": "r²SCAN, with Löwdin's projections of the states", "program": "our DFT code", "known_error": "In our tests on 61 crystals, our DFT code and VASP agreed within 0.05 eV on a centre and 1 point on a share nine times in ten, but another choice of orbitals often changes a share by 10 to 60% of itself, and typically moves a centre by 0.1 eV, or by 0.3 for an early metal's d and 0.7 for a metal's p."}, "notes": ["Our DFT code projects the states on free atoms' orbitals, made orthogonal by Löwdin's method, and our own script averages over energy, so counts and shares are approximate.", "A shell's centre is the mean energy of the middle 80% of its filled states, over all its element's atoms, and its marks are the means around their 10% and 90% points. Its count includes its share of the bonds, so a formally empty shell has one too.", "Energies are from the Fermi level, and states are counted down to −12 eV, or −17 for W 5d and Si 3p. A shell may have gaps between its marks, so its centre is a mean and needn't be a level. Weight in a distant band can pull a mark far out, and the centre too.", "Densities of states are of both spins, and are converged to about 5%, except beside narrow peaks and in dips. Those at the Fermi level are averaged over about 0.1 eV, so beside a steep edge they take in its tail.", "The rest of the states lies in shells that aren't named, such as most elements' outer s, or in no orbital, as between the atoms. Most metals' empty p shells aren't projected on, so their neighbours' counts and shares take in part of that weight.", "These states are calculated without spin–orbit coupling, which would split W 5d.", "The remaining notes are on the crystal's structure and ground state.", "r²SCAN puts the magnetic metals Cr, Fe and Co too low in energy beside many of their compounds, so one that has been made can seem unstable, most of all where that element is among its competing phases.", "r²SCAN can give a metal moments that are too large, or that the real one lacks, and can choose the wrong order."], "values": {"filled_shells": {"W 5d": {"electrons_per_atom": 5.1, "centre_eV": -3.5, "lower_mark_eV": -5.6, "upper_mark_eV": -1.0}, "Fe 3d": {"electrons_per_atom": 6.8, "centre_eV": -2.45, "lower_mark_eV": -4.6, "upper_mark_eV": -0.8}, "Si 3p": {"electrons_per_atom": 3.3, "centre_eV": -4.64, "lower_mark_eV": -7.0, "upper_mark_eV": -1.4}}, "states_at_the_fermi_level_per_eV_per_atom": 0.58, "mean_states_per_eV_per_atom_in_ranges_from_the_fermi_level": {"−1.5 to 0 eV": 1.21, "−0.3 to 0 eV": 0.64, "0 to 0.3 eV": 0.53, "0 to 1.5 eV": 0.56}, "shares_at_the_fermi_level_percent": {"Fe 3d": 78, "W 5d": 7, "Si 3p": 2, "the rest": 13}, "states_at_the_fermi_level_per_eV_per_atom_of_its_element": {"W 5d": 0.69, "Fe 3d": 0.52, "Si 3p": 0.16}}, "structure": {"cell": {"a": 5.773, "b": 8.104, "c": 8.102}, "sites": [["W", "2a", 0, 0, 0], ["Fe", "2c", 0.5, 0, 0.5], ["Fe", "2d", 0, 0, 0.5], ["Fe", "4e", 0.25, 0.25, 0], ["Fe", "4f", 0.25, 0.25, 0.5], ["Fe", "8n", 0, 0.2523, 0.2486], ["Fe", "8o", 0.2517, 0, 0.2547], ["Si", "2b", 0.5, 0, 0]], "relaxed_in": "r²SCAN", "starting_structure": "a calculated one from the Alexandria database"}, "ground_state": {"method": "r²SCAN", "program": "our DFT code", "energy_above_hull_meV_per_atom": 57, "magnetic_order": "ferrimagnetic"}, "notes_on_the_results": {"notes": ["Within 1.5 eV of the Fermi level the density of states, per eV and atom and averaged over about 0.1 eV, is highest (1.72) at the lower end of that range. Within 1.5 eV of the Fermi level it is lowest (0.39) at +0.85 eV."]}, "run_times": {"this_property": ["Our DFT code, r²SCAN single point with density of states (16 atoms, 320 k-points, 1,568-point k-mesh for the density of states, spin-polarised): 2.1 min on 16 vCPUs (AMD EPYC)."]}}